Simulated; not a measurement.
{"formula": "Sr8SnBi5", "space_group": "I-4", "property": "electric field gradients and quadrupole couplings", "method": {"name": "r²SCAN+rVV10", "program": "dft", "known_error": "These runs use the DFT code's usual PAW data, as the ground state did."}, "notes": ["Spin–orbit coupling is left out, which can move the gradients at and beside Sn and Bi. In our tests it moved some heavy elements' by next to nothing, and Bi's in Bi₂Se₃ by over half.", "The gradients are those of the magnetic state, whose order, uneven filling of the orbitals or slight distortion can give a site a gradient or an asymmetry that the structure's symmetry forbids. Where it makes a site's atoms differ, the largest is given. An NQR line leaves out the hyperfine field of that order, which would split it.", "The remaining notes are on the crystal's structure and ground state.", "r²SCAN+rVV10 can give a metal moments that are too large, or that the real one lacks, and can choose the wrong order."], "caution": "Some of these results are doubtful; see the notes after them.", "values": {"sites": {"Sr1": {"Vzz_1e21_V_per_m2": 2.92, "asymmetry": 0.96, "isotope": "87Sr", "quadrupole_coupling_size_MHz": 21.5, "highest_NQR_line_MHz": 3.31}, "Sr2": {"Vzz_1e21_V_per_m2": -1.68, "asymmetry": 0.9, "isotope": "87Sr", "quadrupole_coupling_size_MHz": 12.4, "highest_NQR_line_MHz": 1.92}, "Sn": {"Vzz_1e21_V_per_m2": null}, "Bi1": {"Vzz_1e21_V_per_m2": 11.6, "asymmetry": 0.0, "Vzz_axis": "along c", "isotope": "209Bi", "quadrupole_coupling_size_MHz": 119, "highest_NQR_line_MHz": 19.8}, "Bi2": {"Vzz_1e21_V_per_m2": 28.7, "asymmetry": 0.5, "Vzz_axis": "at 64° to its shortest bond (to Sr)", "isotope": "209Bi", "quadrupole_coupling_size_MHz": 292, "highest_NQR_line_MHz": 47.7}}}, "structure": {"cell": {"a": 10.144, "c": 10.069}, "sites": [["Sr", "8g", 0.074, 0.3308, 0.9499], ["Sr", "8g", 0.0739, 0.1823, 0.31], ["Sn", "2a", 0, 0, 0], ["Bi", "2c", 0, 0.5, 0.25], ["Bi", "8g", 0.1313, 0.2511, 0.631]], "relaxed_in": "r²SCAN+rVV10", "starting_structure": "a calculated one from the Alexandria database"}, "ground_state": {"method": "r²SCAN+rVV10", "program": "dft", "energy_above_hull_meV_per_atom": 58, "magnetic_order": "antiferromagnetic"}, "notes_on_the_results": {"notes": ["The gradients are for atoms at rest. Vzz is the tensor's principal value of largest size. A coupling is the size of eQVzz/h, for the isotope's tabulated quadrupole moment Q (Stone, IAEA, INDC(NDS)-0833, 2021, and for Bi arXiv:2503.19488). A site's number counts its element's sites in the structure's order.", "In 10²¹ V/m², Vzz comes out as +0.64 (asymmetry 0.00) at Sn. That isn't given as a value, since it changes much with the k-points.", "By Löwdin's projections in the DFT code, Bi1's p orbital along the axis of Vzz holds 1.30 electrons, and the two across it 1.33 each on average; Bi2's p orbital along the axis of Vzz holds 1.24 electrons, and the two across it 1.33 each on average. These counts move charge from anions to cations, so they compare only between sites with like neighbours, and to about 0.03 electron. In our tests an imbalance of under 0.2 electron followed the gradient poorly.", "At Sr1 and Sr2, a coarser mesh of k-points may change the gradient by up to a quarter, or by 0.04 × 10²¹ V/m² where it is small.", "Where the asymmetry is near 1, Vzz's sign and axis say little.", "The remaining notes are on the crystal's structure and ground state.", "The ground state's bands, in r²SCAN+rVV10, touch or overlap only slightly, and that functional can close a real gap.", "Spin–orbit coupling takes the ground state's density of states at the Fermi level from 0.12 to 0.51 per eV per atom. So large a change may come from a sharp peak, and is then unreliable.", "Spin–orbit coupling takes the ground state's largest spin moment from 0.73 to 0.49 μB."]}, "run_times": {"this_property": ["r²SCAN+rVV10 single point with electric field gradients (28 atoms, 96 k-points, spin-polarised): 90 s on 16 vCPUs (Intel Xeon).", "r²SCAN+rVV10 single point with electric field gradients on a coarser k-mesh as a check (28 atoms, 54 k-points, spin-polarised): 62 s on 16 vCPUs (Intel Xeon).", "r²SCAN+rVV10 single point (28 atoms, 96 k-points, spin-polarised): 2.9 min on 16 vCPUs (AMD EPYC).", "Together these used 87 vCPU-minutes."]}}